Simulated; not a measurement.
{"material": "amorphous SiO₂/largely crystalline HfO₂ with an oxide layer of 50% La and 50% Mo", "family": "dipole layers between amorphous silica and largely crystalline hafnia", "design": {"dopant": "La", "codopant": "Mo", "share": 50}, "added_cations_1e14_per_cm2": {"La": 3.63, "Mo": 3.63}, "method": "Learned potentials made this structure. NEP89 quenched the two films, and PET-MAD relaxed them, and then, with every mass set to 25 u, melted the middle of the stack at 5000 K, held it at 3200 K for 4.5 ps, cooled it to 1400 K in 9 ps and then to 100 K, and relaxed it. r²SCAN at 500 eV (PAW, Γ point, dipole correction) then relaxed it for up to 12 steps, towards 0.12 eV/Å. Atoms tagged 0 stayed where the potentials put them, and those tagged 2 moved as one body. The undoped stacks' and crystalline oxides' values were calculated beforehand in the DFT code, with the same PAW files. A threshold shift is the vacuum step of a blank, which is the same stack with a layer of HfO₂, less this stack's.", "check_against_measurements": "This method missed its check: for six elements, differences between mean shifts were 0.32 V off, where 0.25 was allowed and predicting no change gives 0.44. That supports a large change's direction, and not its size. The other quantities are unchecked. No measured shift was compared for Mo.", "limits": "There is no silicon channel, gate metal or fixed charge, and the layer was put at the interface by hand. The potentials have no explicit long-range electrostatics. PET-MAD's energies favour large dipoles more than r²SCAN's do, so it probably exaggerates differences between layers. The slab's free faces can set its gap. The melt's height is fixed by an assumed volume for each oxide, which the added thickness mostly repeats.", "note": "This is one small glass. Its step scatters from glass to glass by 0.6 to 1.2 V, depending on the layer, so only the mean of many is a prediction. A state's shares are as the DFT code divides it among the atoms, and another division would give other shares.", "zero_of_the_shifts": "The blank only adds HfO₂ to HfO₂, which should shift nothing, yet its vacuum step lies 0.26 ± 0.05 V from that of the stack with no layer, for an unknown cause. So the zero of these shifts is unsure by about that much, and those from the blank were mostly more negative than the measured ones.", "threshold_shift_of_all_cells_V": {"mean": -0.446, "standard_error": 0.066, "cells": 127, "mean_from_the_stack_with_no_layer": -0.179}, "r2SCAN": {"vacuum_step_hafnia_less_silica_eV": 0.075, "slab_gap_eV": 1.256, "highest_filled_state_shares": {"O": 0.96, "Si": 0.0, "Hf": 0.04, "La": 0.0, "Mo": 0.0}, "lowest_empty_state_shares": {"O": 0.4, "Si": 0.03, "Hf": 0.0, "La": 0.0, "Mo": 0.57}, "threshold_shift_V": -1.916, "largest_force_left_eV_per_angstrom": 0.412, "dopants": {"La": {"effective_coordination_number": 5.35, "oxygen_bond_angstrom": 2.441, "share_of_its_oxygens_on_Si": 0.22, "share_of_its_oxygens_on_Hf": 0.65}, "Mo": {"effective_coordination_number": 3.94, "oxygen_bond_angstrom": 1.785, "share_of_its_oxygens_on_Si": 0.29, "share_of_its_oxygens_on_Hf": 0.29}}, "Si_O_Si_bridges": 43, "oxygens_on_one_Si": 10, "O_O_bonds": 0}, "structure_from_the_learned_potentials": {"cell_angstrom": [10.5, 10.5, 30.0], "elements": "O Si O Si O O Si Si O Si O Si O O O O Si O O O O Si Si O O O Si O O O O O Si O O O O Si O O O O Si O O Si Si Si O O O Si O O Si O O O O O O Si Si O O O O O Si Si Si Si O Hf O O Hf O O O Hf Hf O O O Hf O Hf O Hf O O Hf O O O O Hf O O O O O Hf Hf O O Hf Hf O O Hf Hf O Hf O O Hf O O O O O O O O Hf O Hf O Hf O O O O O O Hf O O O Hf Hf Hf O O La O O O O O Mo O O O Mo O O Mo La O O Mo O O O O La La", "tags": "00111000011111000101011110011001010101110110101111110011011000000000001111222222211212111121222212111111212122222222212111122221112212121111211111111111111111111111111111", "positions_angstrom": [[10.264, 2.8, 5.338], [2.263, 7.018, 6.882], [0.727, 2.99, 11.905], [6.516, 2.911, 12.842], [3.709, 7.119, 11.083], [3.798, 2.827, 8.127], [10.419, 5.594, 7.378], [8.931, 3.667, 5.846], [3.517, 6.931, 5.879], [7.678, 8.844, 13.675], [7.356, 0.79, 9.918], [3.763, 2.593, 9.67], [6.777, 3.324, 9.812], [4.748, 1.382, 9.955], [2.628, 7.058, 8.462], [5.298, 7.05, 7.703], [6.586, 6.3, 8.295], [6.305, 5.64, 15.479], [7.691, 7.498, 8.36], [8.863, 6.502, 10.656], [1.378, 5.684, 6.699], [7.535, 4.82, 14.811], [5.569, 0.03, 12.551], [9.281, 2.49, 9.859], [0.532, 0.369, 10.816], [4.754, 1.205, 6.186], [3.985, 2.627, 6.523], [5.561, 9.84, 11.031], [8.557, 4.481, 15.986], [5.816, 10.239, 8.156], [1.142, 0.468, 5.968], [7.088, 10.231, 13.087], [9.658, 3.0, 8.408], [2.466, 1.022, 12.502], [2.437, 2.69, 5.974], [2.282, 2.234, 10.142], [10.167, 6.987, 8.154], [8.903, 6.501, 12.327], [1.627, 5.672, 10.431], [5.958, 4.289, 12.105], [7.506, 3.908, 5.06], [1.475, 8.37, 10.431], [5.85, 0.237, 9.702], [3.308, 9.922, 7.278], [7.858, 2.449, 12.026], [5.055, 7.336, 6.116], [0.526, 9.553, 9.847], [9.056, 7.46, 9.285], [6.205, 5.806, 9.803], [5.469, 1.671, 12.687], [9.516, 8.934, 9.764], [5.784, 4.415, 10.493], [1.452, 8.335, 6.374], [1.031, 9.946, 8.374], [2.502, 7.155, 10.076], [4.229, 4.008, 10.3], [5.306, 8.948, 5.892], [6.437, 7.907, 13.965], [8.748, 8.053, 12.707], [5.923, 6.235, 5.25], [10.247, 4.506, 8.56], [1.723, 9.815, 6.953], [6.281, 4.722, 5.821], [6.855, 5.044, 7.311], [4.933, 3.802, 5.893], [8.547, 2.899, 7.229], [9.44, 5.187, 6.156], [0.447, 2.175, 7.823], [0.943, 2.064, 6.253], [4.836, 10.209, 6.85], [1.491, 1.555, 11.371], [7.808, 2.235, 10.434], [3.598, 6.64, 15.425], [0.533, 9.319, 19.756], [0.643, 6.359, 24.876], [0.638, 8.801, 24.938], [9.393, 2.413, 24.515], [2.389, 6.408, 22.918], [4.139, 6.358, 24.875], [2.39, 1.161, 22.934], [2.389, 7.654, 24.507], [0.749, 4.097, 19.566], [6.905, 3.372, 14.31], [9.39, 9.133, 23.125], [7.717, 2.471, 20.336], [5.892, 2.413, 24.516], [4.021, 0.0, 21.067], [5.959, 1.446, 20.727], [2.259, 8.306, 19.245], [2.383, 6.772, 20.836], [5.887, 6.412, 22.917], [4.215, 5.231, 21.179], [0.642, 4.996, 23.4], [2.39, 3.879, 23.118], [7.641, 8.801, 24.94], [0.641, 3.558, 24.934], [4.174, 7.725, 20.945], [9.39, 7.657, 24.508], [6.465, 0.855, 16.474], [0.628, 7.795, 21.144], [10.327, 2.922, 18.147], [7.617, 0.062, 21.336], [7.748, 7.803, 21.15], [7.733, 9.215, 19.701], [4.14, 10.248, 23.416], [6.047, 0.052, 19.277], [9.393, 6.409, 22.921], [4.11, 4.139, 19.386], [7.642, 10.249, 23.418], [5.892, 3.884, 23.121], [7.642, 1.116, 24.893], [2.391, 2.411, 24.516], [0.64, 10.248, 23.417], [9.394, 3.879, 23.116], [7.644, 4.995, 23.397], [0.644, 1.114, 24.892], [4.138, 8.799, 24.936], [9.346, 1.43, 20.882], [4.142, 1.113, 24.891], [2.316, 5.446, 19.31], [4.251, 2.555, 20.854], [9.561, 5.242, 19.237], [4.223, 7.686, 17.762], [5.892, 9.137, 23.128], [7.644, 3.558, 24.931], [5.891, 1.165, 22.934], [5.89, 7.655, 24.507], [2.446, 2.858, 19.13], [4.946, 6.027, 16.893], [3.911, 10.468, 17.906], [4.14, 4.995, 23.399], [2.389, 9.134, 23.125], [7.643, 5.302, 21.263], [9.391, 1.16, 22.935], [1.738, 0.406, 19.179], [7.639, 6.361, 24.871], [0.638, 0.035, 21.372], [2.431, 1.433, 20.766], [0.643, 5.265, 21.305], [0.256, 9.672, 17.157], [4.14, 3.556, 24.932], [9.38, 6.562, 20.809], [4.378, 9.042, 19.391], [6.016, 6.506, 20.766], [9.353, 0.123, 19.404], [7.819, 8.961, 17.51], [4.388, 7.274, 13.361], [5.551, 2.594, 18.629], [1.576, 8.86, 13.488], [4.335, 9.828, 13.325], [9.462, 8.056, 19.263], [5.818, 5.384, 18.949], [9.279, 8.793, 16.576], [3.041, 9.65, 15.586], [0.548, 2.574, 20.905], [3.876, 4.547, 17.389], [1.203, 4.773, 11.923], [9.912, 7.203, 16.42], [8.686, 9.297, 14.919], [2.372, 10.274, 14.046], [8.112, 3.853, 18.138], [3.925, 2.023, 16.306], [1.204, 0.854, 14.819], [5.078, 1.266, 17.377], [8.07, 5.573, 13.374], [2.527, 4.944, 12.939], [6.115, 8.026, 19.372], [10.424, 5.838, 12.623], [1.547, 1.538, 17.218], [2.184, 7.809, 16.797]]}, "structure_after_r2SCAN": {"cell_angstrom": [10.5, 10.5, 30.0], "elements": "O Si O Si O O Si Si O Si O Si O O O O Si O O O O Si Si O O O Si O O O O O Si O O O O Si O O O O Si O O Si Si Si O O O Si O O Si O O O O O O Si Si O O O O O Si Si Si Si O Hf O O Hf O O O Hf Hf O O O Hf O Hf O Hf O O Hf O O O O Hf O O O O O Hf Hf O O Hf Hf O O Hf Hf O Hf O O Hf O O O O O O O O Hf O Hf O Hf O O O O O O Hf O O O Hf Hf Hf O O La O O O O O Mo O O O Mo O O Mo La O O Mo O O O O La La", "tags": "00111000011111000101011110011001010101110110101111110011011000000000001111222222211212111121222212111111212122222222212111122221112212121111211111111111111111111111111111", "positions_angstrom": [[10.264, 2.8, 5.338], [2.263, 7.018, 6.882], [0.819, 2.97, 11.93], [6.564, 2.968, 12.848], [3.751, 7.114, 10.941], [3.798, 2.827, 8.127], [10.419, 5.594, 7.378], [8.931, 3.667, 5.846], [3.517, 6.931, 5.879], [7.872, 8.849, 13.767], [7.369, 0.805, 9.928], [3.77, 2.56, 9.668], [6.793, 3.317, 9.798], [4.75, 1.346, 9.952], [2.628, 7.058, 8.462], [5.298, 7.05, 7.703], [6.586, 6.3, 8.295], [7.094, 5.597, 15.796], [7.691, 7.498, 8.36], [8.93, 6.491, 10.599], [1.378, 5.684, 6.699], [7.935, 4.735, 14.687], [5.715, 0.054, 12.597], [9.295, 2.484, 9.853], [0.549, 0.356, 10.826], [4.754, 1.205, 6.186], [3.985, 2.627, 6.523], [5.646, 9.832, 11.066], [9.164, 4.153, 15.481], [5.816, 10.239, 8.156], [1.142, 0.468, 5.968], [7.216, 10.187, 13.102], [9.658, 3.0, 8.408], [2.6, 0.943, 12.408], [2.437, 2.69, 5.974], [2.283, 2.2, 10.108], [10.167, 6.987, 8.154], [9.006, 6.514, 12.258], [1.661, 5.632, 10.418], [5.969, 4.313, 12.081], [7.506, 3.908, 5.06], [1.426, 8.326, 10.425], [5.874, 0.223, 9.718], [3.308, 9.922, 7.278], [7.913, 2.523, 12.03], [5.055, 7.336, 6.116], [0.518, 9.55, 9.849], [9.065, 7.48, 9.268], [6.207, 5.798, 9.795], [5.58, 1.686, 12.672], [9.501, 8.963, 9.73], [5.793, 4.399, 10.479], [1.452, 8.335, 6.374], [1.031, 9.946, 8.374], [2.466, 7.127, 10.059], [4.241, 3.973, 10.295], [5.306, 8.948, 5.892], [6.67, 7.903, 14.204], [8.795, 8.045, 12.64], [5.923, 6.235, 5.25], [10.247, 4.506, 8.56], [1.723, 9.815, 6.953], [6.281, 4.722, 5.821], [6.855, 5.044, 7.311], [4.933, 3.802, 5.893], [8.547, 2.899, 7.229], [9.44, 5.187, 6.156], [0.447, 2.175, 7.823], [0.943, 2.064, 6.253], [4.836, 10.209, 6.85], [1.545, 1.523, 11.379], [7.828, 2.246, 10.45], [4.098, 6.891, 15.069], [0.722, 9.596, 19.273], [0.83, 6.684, 24.416], [0.825, 9.125, 24.477], [9.58, 2.737, 24.054], [2.576, 6.733, 22.457], [4.326, 6.682, 24.414], [2.577, 1.485, 22.473], [2.576, 7.979, 24.046], [0.913, 4.367, 19.172], [6.882, 3.485, 14.311], [9.576, 9.458, 22.664], [7.887, 2.754, 19.855], [6.079, 2.737, 24.055], [4.209, 0.338, 20.672], [6.193, 1.72, 20.328], [2.496, 8.626, 18.826], [2.567, 7.094, 20.39], [6.074, 6.737, 22.456], [4.334, 5.558, 20.684], [0.829, 5.32, 22.939], [2.577, 4.203, 22.658], [7.828, 9.125, 24.479], [0.828, 3.882, 24.473], [4.345, 8.07, 20.524], [9.577, 7.981, 24.047], [6.192, 1.019, 15.782], [0.777, 8.087, 20.646], [10.347, 3.006, 18.053], [7.864, 0.385, 20.882], [7.986, 8.13, 20.659], [7.881, 9.544, 19.231], [4.327, 10.572, 22.955], [6.261, 0.371, 18.882], [9.58, 6.733, 22.46], [4.27, 4.527, 18.86], [7.828, 10.573, 22.957], [6.079, 4.208, 22.66], [7.828, 1.44, 24.432], [2.578, 2.735, 24.055], [0.827, 10.572, 22.956], [9.581, 4.203, 22.656], [7.831, 5.319, 22.936], [0.831, 1.438, 24.432], [4.325, 9.124, 24.475], [9.602, 1.732, 20.359], [4.328, 1.438, 24.43], [2.42, 5.83, 18.792], [4.51, 2.872, 20.237], [9.762, 5.535, 18.778], [4.498, 8.157, 17.302], [6.078, 9.462, 22.668], [7.831, 3.882, 24.47], [6.078, 1.489, 22.473], [6.076, 7.98, 24.046], [2.607, 3.231, 18.615], [5.476, 6.538, 16.608], [4.041, 11.092, 17.707], [4.327, 5.319, 22.938], [2.576, 9.458, 22.664], [7.833, 5.624, 20.813], [9.578, 1.484, 22.474], [1.874, 0.742, 18.799], [7.826, 6.685, 24.41], [0.746, 0.318, 20.903], [2.669, 1.787, 20.308], [0.834, 5.57, 20.849], [0.552, 9.606, 16.939], [4.327, 3.88, 24.471], [9.556, 6.832, 20.353], [4.55, 9.423, 18.981], [6.195, 6.859, 20.358], [9.526, 0.368, 18.896], [7.852, 8.973, 17.116], [4.657, 7.44, 13.063], [5.695, 3.075, 17.836], [1.974, 8.587, 13.576], [4.484, 9.861, 13.364], [9.653, 8.301, 18.677], [6.048, 5.747, 18.575], [9.525, 8.674, 16.555], [3.039, 9.969, 15.631], [0.828, 2.885, 20.568], [4.104, 5.249, 16.962], [1.285, 4.761, 11.944], [10.092, 7.08, 16.226], [9.042, 9.273, 14.844], [2.448, 10.211, 13.996], [8.238, 4.14, 17.738], [3.666, 2.391, 15.716], [1.036, 0.661, 14.476], [4.983, 1.763, 16.731], [8.162, 5.519, 13.214], [2.625, 4.96, 12.925], [6.252, 8.358, 19.003], [10.536, 5.888, 12.591], [1.53, 1.668, 16.802], [2.434, 7.6, 16.56]]}, "run_times": ["melt and quench of 2 cells with the learned potential PET-MAD, 64 runs (170 atoms): 2,538 to 6,444 s each on 4 vCPUs (AMD EPYC, Intel Xeon).", "r²SCAN relaxation, 128 runs (170 atoms): 143 to 1,009 s each on 16 vCPUs (AMD EPYC, Intel Xeon).", "HSE06 single point, 4 runs (170 atoms): 505 to 1,265 s each on 16 vCPUs (AMD EPYC, Intel Xeon)."]}